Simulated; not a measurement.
{"film": "amorphous InGaZnO₄ of low density (5.24 g/cm³)", "defect": "one added H", "series": "Added H atoms in amorphous InGaZnO₄ of low density (5.24 g/cm³), from site to site", "method": "Plane-wave PAW DFT in our DFT code, at the one k-point (¼, ¼, ¼) and at the film's own fixed lattice. r²SCAN found the structures, with the middle of a smooth cutoff at 330 eV in the searches and then at 540 eV. HSE06, DD-PBE0 and HISS are single points at those structures, at 510 eV. DD-PBE0 has 1/ε∞ = 0.307 of exact exchange, by the film's calculated ε∞, and HISS is a double range-separated hybrid. An even number of electrons was relaxed without spin, and then tested for a lower magnetic state in r²SCAN, but in the hybrids only at saddles with a narrow gap. \"HSE06, relaxed\" is no single point, but has each structure converged again in HSE06. At each charge DFT relaxed starting structures about the site, and for a full shell that stayed there a learned potential proposed more. The lowest form at the site was taken, which needn't be the lowest in the cell. Where hops were searched, it then settled, step by step, into any lower minimum that it reaches with its electrons kept, either over less than 0.2 eV or, if that minimum is no hop away, by a way no higher than its lowest hop. Values are for the settled form unless they say otherwise. H was searched throughout one sphere, of radius 3.5 Å about an O, so its forms lie at different places. At +1 it's a hydroxyl. At −1 it was searched as H⁻ on metal, and separately as a hydroxyl beside two electrons that metals trap within 4.2 Å of the H, and a level takes the lower of those in each method unless it says otherwise. That second search mostly began by drawing two metals together as the O between them made way. It had no learned potential, hops or settling, so how fast its form arises is unknown, and charge 0 wasn't started from it. A hop moves an O or H by over 1.5 Å to another site, or changes what an H is bonded to. It keeps any trapped electrons at every minimum and saddle on its way, and in r²SCAN has a barrier back of at least 0.15 eV. Its barrier is r²SCAN's highest saddle over the start, with no zero-point energy or correction for images. Where it has several, those within 0.1 eV of that one were tested too, and some lower ones, as where its prefactor is large. Its rate adds the waiting time over any of them that lengthens the wait by a quarter or more in some method. An untested one may still be the slowest. A rate is along that one way, and counts no time in any minimum but the start. A hop's end may fall further. A single hop may be undone, so these aren't the activation energies of diffusion. Climbing-image nudged elastic bands (NEBs) ran towards the likeliest neighbouring minima. A saddle was sought at each hump, and any that converged was relaxed down both sides, until saddles, or NEBs with no hump, joined the two ends, or a few rounds had run. The lowest hops found are given, with each sort of end in turn. Rates are from harmonic transition-state theory with quantum modes and no thermal expansion, times Skodje and Truhlar's tunnelling factor for a parabolic barrier. A prefactor is one saddle's rate divided by exp(−barrier/kT), so it includes the zero-point energy, which the barrier leaves out. Every method's rate has r²SCAN's prefactor, in which any other mode within 15 cm⁻¹ of zero counts as 15. The modes are the whole cell's, at the lower cutoff. Structures and charges are r²SCAN's. In, Ga and Zn count as bonded to O within 2.65, 2.35 and 2.5 Å, and to H within 2.45, 2.2 and 2.25. A bond to O is broken or made if it passes that by 0.15 Å on both sides. Coordinates are in Å from the O, the vacant site, the H or the middle of two H.", "film's_making": "The film is modelled by 8 cubic, periodic and stoichiometric cells of 168 atoms, with no surface and no hydrogen of their own. A learned potential cooled each from a melt, at 10 K/ps from 1,900 to 700 K, in a swollen box that it then released, which left it less dense, with wider voids. r²SCAN relaxed the cells to zero pressure, though a cube keeps a shear stress of about 1 GPa, and aged them: it put a vacancy (neutral, and +2) or a proton at each O, or a hydride beside each metal atom, relaxed, undid that and relaxed again, and kept any form that was over 0.04 eV lower with no O–O or metal–metal bond. A wider search can still find lower ones. A sputtered or ALD film isn't made so, and its structure may differ.", "known_errors": "At 34 sites r²SCAN's search was repeated with twice the effort and another seed. Of their 50 lowest barriers, 37 stayed within 0.05 eV. The rest moved by a median of 24%, and three several-fold, mostly as the defect began in another form. At the full cutoff and with opposite finite differences, 12 hops' r²SCAN prefactors moved by 0.08 of a decade (root mean square; 20%), but the harmonic approximation itself wasn't tested. Converged again in cells eight times as large, in r²SCAN at the lower cutoff, 61 barriers moved by 0.10 eV (root mean square; 12% of their mean), and most where the defect rearranges the film widely. Nine more had saddles whose filled level lay over r²SCAN's conduction edge or within 0.3 eV of it, and at least four of those ionised. Even with their electrons kept at the defect, the nine fell by 25% on average (17% in HSE06 at those structures), and two by over 75%. At the same structures, 31 r²SCAN barriers differed in VASP by 0.05 eV (root mean square; 6%). Against the RPA at the same structures, 36 barriers of defects with H were on average 12% lower in r²SCAN, and 7 to 8% in HSE06 and DD-PBE0, while HISS's scattered by 12%. For 24 of bare vacancies, the root mean square difference was 5% in HSE06 and DD-PBE0, 10% in r²SCAN and 14% in HISS. ", "lab_check": "We found no measurement of single hops in a film, or of H⁻'s, so only H⁺'s long-range diffusion was tested. For H⁺ in crystalline In₂O₃, HSE06's diffusivity at 450 °C was 6 times the measured one, within our bar of 30 times, but its activation energy was 44% (0.21 eV) too high, which misses our bar of 25%. In amorphous InGaZnO₄, HSE06's diffusivity (a geometric mean of eight cells) was off from four measured ones by a factor of 12 (from the logarithms' root mean square), within the bar of 30, being about 12 times too low at 100 °C and 19 times too high at 400. Its activation energy was 54% (0.44 eV) over the slope through those four, which misses the bar of 25%, and the other methods' were 46 to 68% over. The search was widened after the first comparison, in which HSE06 had a factor of 14 and 61%. The four are from one study, by way of a later paper's figure, of films rich in H whose ratio we took to be 1:1:1, and don't lie on one line: deuterium's slope up to 200 °C is 0.89 eV, and H's from 300 °C is 1.29. In crystalline ZnO, where we set no bar as measured slopes disagree, HSE06's diffusivity at 300 °C was about 85 times two measured ones, which traps may lower. Models of films' anneals and transistors' drift that were built on like calculations have missed their tests against measurements.", "cell": {"atoms": "In24 Ga24 Zn24 O96", "side_Å": 13.47, "film's_density_g/cm³": 5.24}, "site": "cell 3, site 140, an O that was chosen at random, apart from its cell's others", "charges": [{"charge": "+1", "start": {"hydrogen_is": "a hydroxyl", "hydrogen": [{"nearest_O_Å": 0.972, "next_O_Å": 2.15, "between_those_O_Å": 3.04, "nearest_O's_metals": "Zn at 1.90 Å (4 O), In at 2.14 Å (5 O)", "Bader_charge_e": 0.62}]}, "search": "16 relaxations at neighbouring places, 40 NEBs and 43 saddles", "hops": [{"hop": "the proton moves to another O", "saddles_on_the_way": 3, "H_moves_Å": [1.82], "film's_change": {"furthest_move": "Zn by 2.32 Å", "move_over_0.5_Å": "1 Zn, 1 O and 1 In", "bonds_broken": "2 Zn–O", "bonds_made": "1 In–O and 2 Zn–O"}, "saddle": {"its_unstable_mode_moves_most": "H", "hydrogen": [{"nearest_O_Å": 1.224, "next_O_Å": 1.25, "between_those_O_Å": 2.38, "nearest_O's_metals": "Zn at 1.92 Å (4 O), Zn at 2.03 Å (4 O), In at 2.20 Å (5 O)", "Bader_charge_e": 0.61}], "atoms_within_3.5_Å_of_the_moving_H_xyz": "H 0.00 0.00 0.00; O 1.00 -0.62 -0.34; O -0.60 0.64 0.88; Zn 0.87 -0.48 1.68; In 2.21 0.99 -1.22; In -0.36 2.70 0.78; Zn -2.21 0.08 1.82; Zn 1.27 -2.46 -0.80; O 2.06 2.12 0.48; O 0.01 -2.25 2.23; O -2.55 -1.74 0.86; O 0.87 1.73 -2.66; Ga -1.30 -3.05 0.97; O 1.85 0.44 2.93", "imaginary_wavenumber_cm⁻¹": 1121}, "end": {"hydrogen_is": "a hydroxyl", "hydrogen": [{"nearest_O_Å": 0.969, "next_O_Å": 2.6, "between_those_O_Å": 2.88, "nearest_O's_metals": "Zn at 2.02 Å (4 O), Zn at 2.06 Å (4 O), In at 2.15 Å (5 O)", "Bader_charge_e": 0.59}]}, "end_over_the_start_eV": {"r²SCAN": 0.01, "HSE06": 0.06, "DD-PBE0": 0.08, "HISS": 0.1, "HSE06, relaxed": 0.08}, "barrier_eV": {"r²SCAN": 0.54, "HSE06": 0.56, "DD-PBE0": 0.59, "HISS": 0.65, "HSE06, relaxed": 0.59}, "barrier's_range_across_methods": {"eV": 0.11, "percent_of_their_mean": 19}, "zero-point_change_eV": -0.12, "rates": {"100 °C": {"prefactor_THz": 46.0, "log10_of_the_rate_per_second": {"r²SCAN": 6.3, "HSE06": 6.1, "DD-PBE0": 5.7, "HISS": 4.8, "HSE06, relaxed": 5.8}, "range_in_decades": 1.5, "H's_rate_over_D's": 5.6}, "250 °C": {"prefactor_THz": 10.0, "log10_of_the_rate_per_second": {"r²SCAN": 7.8, "HSE06": 7.6, "DD-PBE0": 7.3, "HISS": 6.7, "HSE06, relaxed": 7.4}, "range_in_decades": 1.1, "H's_rate_over_D's": 3.2}, "400 °C": {"prefactor_THz": 5.1, "log10_of_the_rate_per_second": {"r²SCAN": 8.6, "HSE06": 8.5, "DD-PBE0": 8.3, "HISS": 7.8, "HSE06, relaxed": 8.3}, "range_in_decades": 0.8, "H's_rate_over_D's": 2.5}}}, {"hop": "the proton moves to another O", "saddles_on_the_way": 3, "H_moves_Å": [2.92], "film's_change": {"furthest_move": "Zn by 2.28 Å", "move_over_0.5_Å": "2 Zn, 2 O and 1 In", "bonds_broken": "1 In–O and 3 Zn–O", "bonds_made": "2 In–O and 2 Zn–O"}, "saddle": {"its_unstable_mode_moves_most": "H", "hydrogen": [{"nearest_O_Å": 1.162, "next_O_Å": 1.28, "between_those_O_Å": 2.44, "nearest_O's_metals": "Ga at 1.92 Å (4 O), Zn at 2.07 Å (4 O), In at 2.22 Å (5 O)", "Bader_charge_e": 0.61}], "atoms_within_3.5_Å_of_the_moving_H_xyz": "H 0.00 0.00 0.00; O 0.06 -1.10 0.36; O -0.14 1.17 -0.51; Zn -1.15 0.29 -1.84; Zn -0.53 -0.65 2.29; Zn -1.31 2.13 0.77; Ga -1.26 -2.27 -0.40; Zn 1.87 1.43 -1.22; O 2.74 0.15 0.10; O -2.42 -0.90 -0.98; O -2.20 0.38 1.66; In 2.16 -1.82 0.27; O 1.01 0.29 2.92; O -0.51 -0.34 -3.44", "imaginary_wavenumber_cm⁻¹": 519}, "end": {"hydrogen_is": "a hydroxyl", "hydrogen": [{"nearest_O_Å": 0.978, "next_O_Å": 2.17, "between_those_O_Å": 3.12, "nearest_O's_metals": "Ga at 1.97 Å (4 O), Zn at 2.18 Å (4 O), In at 2.28 Å (5 O)", "Bader_charge_e": 0.59}]}, "end_over_the_start_eV": {"r²SCAN": 0.87, "HSE06": 0.81, "DD-PBE0": 0.8, "HISS": 0.76, "HSE06, relaxed": 0.82}, "barrier_eV": {"r²SCAN": 1.03, "HSE06": 0.95, "DD-PBE0": 0.95, "HISS": 0.98, "HSE06, relaxed": 0.96}, "barrier's_range_across_methods": {"eV": 0.08, "percent_of_their_mean": 8}, "zero-point_change_eV": -0.09, "rates": {"100 °C": {"prefactor_THz": 17.0, "log10_of_the_rate_per_second": {"r²SCAN": -0.7, "HSE06": 0.4, "DD-PBE0": 0.4, "HISS": 0.0, "HSE06, relaxed": 0.2}, "range_in_decades": 1.1, "H's_rate_over_D's": 3.2}, "250 °C": {"prefactor_THz": 6.7, "log10_of_the_rate_per_second": {"r²SCAN": 2.9, "HSE06": 3.7, "DD-PBE0": 3.7, "HISS": 3.4, "HSE06, relaxed": 3.5}, "range_in_decades": 0.8, "H's_rate_over_D's": 2.4}, "400 °C": {"prefactor_THz": 4.0, "log10_of_the_rate_per_second": {"r²SCAN": 4.9, "HSE06": 5.5, "DD-PBE0": 5.5, "HISS": 5.3, "HSE06, relaxed": 5.4}, "range_in_decades": 0.6, "H's_rate_over_D's": 2.0}}}, {"hop": "the proton moves to another O", "saddles_on_the_way": 2, "H_moves_Å": [2.63], "film's_change": {"furthest_move": "Zn by 2.34 Å", "move_over_0.5_Å": "1 Zn and 1 O", "bonds_broken": "2 Zn–O", "bonds_made": "2 Zn–O"}, "saddle": {"its_unstable_mode_moves_most": "H", "hydrogen": [{"nearest_O_Å": 1.224, "next_O_Å": 1.27, "between_those_O_Å": 2.41, "nearest_O's_metals": "Zn at 1.99 Å (4 O), In at 2.12 Å (6 O), In at 2.18 Å (6 O)", "Bader_charge_e": 0.59}], "atoms_within_3.5_Å_of_the_moving_H_xyz": "H 0.00 0.00 0.00; O -0.10 0.46 1.13; O -0.48 -0.20 -1.15; Zn -1.87 0.21 0.26; In 1.26 2.04 0.79; O 2.44 0.78 -0.66; Zn -0.71 -1.95 -1.90; O -0.06 2.74 -0.76; In 0.03 1.56 -2.42; O -2.26 -1.64 1.00; O 1.18 -1.85 2.07; Zn -0.45 -2.64 1.42; Zn 2.24 -0.65 -1.98; In 2.74 -0.85 1.06; In 0.45 -0.21 3.13; O -0.03 -3.26 -0.45; O 2.41 0.78 2.31; O -3.08 1.55 0.14", "imaginary_wavenumber_cm⁻¹": 1189}, "end": {"hydrogen_is": "a hydroxyl", "hydrogen": [{"nearest_O_Å": 0.99, "next_O_Å": 1.77, "between_those_O_Å": 2.58, "nearest_O's_metals": "Zn at 2.03 Å (4 O), In at 2.15 Å (6 O), In at 2.21 Å (6 O)", "Bader_charge_e": 0.58}]}, "end_over_the_start_eV": {"r²SCAN": 0.46, "HSE06": 0.47, "DD-PBE0": 0.48, "HISS": 0.51, "HSE06, relaxed": 0.48}, "barrier_eV": {"r²SCAN": 1.1, "HSE06": 1.18, "DD-PBE0": 1.22, "HISS": 1.32, "HSE06, relaxed": 1.19}, "barrier's_range_across_methods": {"eV": 0.22, "percent_of_their_mean": 19}, "zero-point_change_eV": -0.13, "rates": {"100 °C": {"prefactor_THz": 180.0, "log10_of_the_rate_per_second": {"r²SCAN": -0.5, "HSE06": -1.6, "DD-PBE0": -2.3, "HISS": -3.6, "HSE06, relaxed": -1.7}, "range_in_decades": 3.0, "H's_rate_over_D's": 6.3}, "250 °C": {"prefactor_THz": 35.0, "log10_of_the_rate_per_second": {"r²SCAN": 3.0, "HSE06": 2.2, "DD-PBE0": 1.7, "HISS": 0.8, "HSE06, relaxed": 2.1}, "range_in_decades": 2.2, "H's_rate_over_D's": 3.4}, "400 °C": {"prefactor_THz": 16.0, "log10_of_the_rate_per_second": {"r²SCAN": 5.0, "HSE06": 4.4, "DD-PBE0": 4.0, "HISS": 3.3, "HSE06, relaxed": 4.3}, "range_in_decades": 1.7, "H's_rate_over_D's": 2.6}}}]}, {"charge": "−1", "start": {"hydrogen_is": "H on metal", "hydrogen": [{"nearest_O_Å": 2.877, "its_metals": "Zn at 1.73 Å (3 O), Zn at 1.78 Å (3 O)", "Bader_charge_e": -0.45}]}, "search": "22 relaxations at neighbouring places, 17 NEBs and 19 saddles", "ionising": "It can give electrons to the conduction band, as it becomes a hydroxyl. In r²SCAN the lowest such way found has its top 1.32 eV over the start. That is only an upper bound, and has no rate, since the band lies well over its true edge at this k-point.", "hops": [{"hop": "H moves among the metals", "saddles_on_the_way": 1, "H_moves_Å": [2.26], "film's_change": {"furthest_move": "Zn by 0.85 Å", "move_over_0.5_Å": "2 Zn and 1 O", "bonds_broken": "1 In–O and 2 Zn–O", "bonds_made": "1 In–O and 1 Zn–O"}, "saddle": {"its_unstable_mode_moves_most": "H", "hydrogen": [{"nearest_O_Å": 2.572, "its_metals": "Zn at 1.59 Å (3 O)", "Bader_charge_e": -0.42}], "atoms_within_3.5_Å_of_the_moving_H_xyz": "H 0.00 0.00 0.00; Zn 1.59 0.10 0.10; Zn 0.37 -2.38 -0.89; O 1.70 -1.14 -1.55; O 1.20 0.99 2.42; O 2.59 -1.23 1.33; O 3.05 1.43 0.17", "imaginary_wavenumber_cm⁻¹": 137}, "end": {"hydrogen_is": "H on metal", "hydrogen": [{"nearest_O_Å": 2.533, "its_metals": "Zn at 1.67 Å (3 O), Zn at 1.80 Å (3 O)", "Bader_charge_e": -0.43}]}, "end_over_the_start_eV": {"r²SCAN": 0.41, "HSE06": 0.45, "DD-PBE0": 0.45, "HISS": 0.46, "HSE06, relaxed": 0.46}, "barrier_eV": {"r²SCAN": 0.59, "HSE06": 0.7, "DD-PBE0": 0.71, "HISS": 0.75, "HSE06, relaxed": 0.71}, "barrier's_range_across_methods": {"eV": 0.15, "percent_of_their_mean": 22}, "zero-point_change_eV": -0.02, "rates": {"100 °C": {"prefactor_THz": 2.4, "log10_of_the_rate_per_second": {"r²SCAN": 4.4, "HSE06": 3.0, "DD-PBE0": 2.8, "HISS": 2.3, "HSE06, relaxed": 2.8}, "range_in_decades": 2.1, "H's_rate_over_D's": 1.1}, "250 °C": {"prefactor_THz": 2.4, "log10_of_the_rate_per_second": {"r²SCAN": 6.7, "HSE06": 5.7, "DD-PBE0": 5.6, "HISS": 5.2, "HSE06, relaxed": 5.6}, "range_in_decades": 1.5, "H's_rate_over_D's": 1.1}, "400 °C": {"prefactor_THz": 2.5, "log10_of_the_rate_per_second": {"r²SCAN": 7.9, "HSE06": 7.2, "DD-PBE0": 7.1, "HISS": 6.8, "HSE06, relaxed": 7.1}, "range_in_decades": 1.2, "H's_rate_over_D's": 1.1}}}, {"hop": "H moves among the metals", "saddles_on_the_way": 1, "H_moves_Å": [2.76], "film's_change": {"furthest_move": "Ga by 1.19 Å", "move_over_0.5_Å": "1 Ga, 2 Zn and 2 O", "bonds_broken": "1 In–O, 1 Ga–O and 1 Zn–O", "bonds_made": "1 In–O"}, "saddle": {"its_unstable_mode_moves_most": "Ga", "hydrogen": [{"nearest_O_Å": 2.509, "its_metals": "Zn at 1.64 Å (4 O)", "Bader_charge_e": -0.46}], "atoms_within_3.5_Å_of_the_moving_H_xyz": "H 0.00 0.00 0.00; Zn 0.34 -0.15 -1.60; Ga -2.26 0.20 -0.41; O -1.61 -0.77 -1.76; O 0.67 1.72 -2.15; O -2.65 -0.12 1.36; O -2.37 2.00 -0.76; O 2.81 0.06 -1.91", "imaginary_wavenumber_cm⁻¹": 183}, "end": {"hydrogen_is": "H on metal", "hydrogen": [{"nearest_O_Å": 2.721, "its_metals": "Ga at 1.56 Å (3 O)", "Bader_charge_e": -0.4}]}, "end_over_the_start_eV": {"r²SCAN": -0.01, "HSE06": -0.02, "DD-PBE0": -0.06, "HISS": -0.15, "HSE06, relaxed": -0.03}, "barrier_eV": {"r²SCAN": 0.64, "HSE06": 0.74, "DD-PBE0": 0.73, "HISS": 0.75, "HSE06, relaxed": 0.72}, "barrier's_range_across_methods": {"eV": 0.1, "percent_of_their_mean": 15}, "zero-point_change_eV": -0.01, "rates": {"100 °C": {"prefactor_THz": 4.8, "log10_of_the_rate_per_second": {"r²SCAN": 4.0, "HSE06": 2.7, "DD-PBE0": 2.8, "HISS": 2.6, "HSE06, relaxed": 2.9}, "range_in_decades": 1.4, "H's_rate_over_D's": 1.1}, "250 °C": {"prefactor_THz": 4.8, "log10_of_the_rate_per_second": {"r²SCAN": 6.5, "HSE06": 5.6, "DD-PBE0": 5.6, "HISS": 5.5, "HSE06, relaxed": 5.7}, "range_in_decades": 1.0, "H's_rate_over_D's": 1.1}, "400 °C": {"prefactor_THz": 4.8, "log10_of_the_rate_per_second": {"r²SCAN": 7.9, "HSE06": 7.2, "DD-PBE0": 7.2, "HISS": 7.1, "HSE06, relaxed": 7.3}, "range_in_decades": 0.8, "H's_rate_over_D's": 1.1}}}]}], "note_on_the_runs": "A run of rough relaxations has up to four, with the time of all and the steps of the longest.", "run_times": ["rough r²SCAN relaxations of a search, in our DFT code, 10 runs (169 atoms): 114 to 657 s each on 8 vCPUs (AMD EPYC, Intel Xeon).", "rough r²SCAN bands, with their saddles and descents, in our DFT code, 57 runs (169 atoms): 132 to 3,085 s each on 8 vCPUs (AMD EPYC, Intel Xeon).", "r²SCAN saddle search and single point, in our DFT code, 6 runs (169 atoms): 313 to 624 s each on 8 vCPUs (AMD EPYC, Intel Xeon).", "single points in HSE06, DD-PBE0, HISS, with the search for lower states, in our DFT code, 3 runs (169 atoms): 46 to 59 s each on one H100.", "HSE06 saddle search and single point, in our DFT code, 3 runs (169 atoms): 36 to 41 s each on one H200.", "r²SCAN relaxation and single point, in our DFT code, 5 runs (169 atoms): 291 to 363 s each on 8 vCPUs (AMD EPYC).", "single points in HSE06, DD-PBE0, HISS, with the search for lower states, in our DFT code, 7 runs (169 atoms): 39 to 73 s each on one H200.", "HSE06 relaxation and single point, in our DFT code, 5 runs (169 atoms): 22 to 31 s each on one H200.", "the whole cell's rough r²SCAN force constants, by finite differences, in our DFT code, 3 runs (169 atoms): 201 to 210 s each on one H100.", "the whole cell's rough r²SCAN force constants, by finite differences, in our DFT code, 4 runs (169 atoms): 175 to 391 s each on one H200.", "HSE06 saddle search and single point, in our DFT code, 2 runs (169 atoms): 30 to 40 s each on one H100."]}